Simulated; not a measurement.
{"formula": "SrHfO3", "space_group": "P4/mbm", "property": "dielectric response", "method": {"name": "r²SCAN perturbation theory, at 0 K", "program": "dft", "known_error": "In our tests against measurements, in r²SCAN, electronic permittivities under 5, in transition metals' compounds, were typically 10% off (4 crystals), and static ones over 40 were from 6 to 130% too high, the largest worst (8, mostly measured at room temperature)."}, "notes": ["The indices and the reflectance, at normal incidence, hold well below the gap and above the vibrations, and the polarisability is by Clausius and Mossotti's relation. A single permittivity is a mean over directions, and the single index and the reflectance follow from the mean electronic permittivity. The principal indices are listed lowest first, and the birefringence is their spread.", "Tensors have x along a and y in the plane of a and b, and a Born tensor is that of the atom at its site's listed position, with a row for each direction of the field. An element's sites are numbered in the structure's order.", "The listed frequencies are harmonic, at Γ and transverse, with each degenerate set given once. Stability away from Γ wasn't calculated.", "The values leave out spin–orbit coupling.", "The remaining notes are on the crystal's structure and ground state.", "The gap in r²SCAN is typically 20 to 30% too narrow, by our tests."], "caution": "The crystal's structure or ground state is in some doubt; see the notes after the results.", "structure": {"cell": {"a": 5.748, "c": 4.152}, "sites": [["Sr", "2c", 0, 0.5, 0.5], ["Hf", "2a", 0, 0, 0], ["O", "2b", 0, 0, 0.5], ["O", "4g", 0.1983, 0.6983, 0]], "relaxed_in": "r²SCAN", "starting_structure": "a calculated one from the Materials Project"}, "values": {"static_permittivity": 59.4, "electronic_permittivity": 4.08, "ionic_permittivity": 55.4, "refractive_index": 2.02, "principal_refractive_indices": [2.016, 2.016, 2.03], "birefringence": 0.014, "reflectance_below_the_gap": 0.114, "electronic_polarisability_Å3_per_formula_unit": 8.3, "static_permittivity_tensor": [[74.8, 0, 0], [0, 74.8, 0], [0, 0, 28.7]], "electronic_permittivity_tensor": [[4.06, 0, 0], [0, 4.06, 0], [0, 0, 4.12]], "born_charges_e": [{"site": "Sr", "mean": 2.55, "tensor": [[2.48, 0.17, 0], [0.17, 2.48, 0], [0, 0, 2.68]]}, {"site": "Hf", "mean": 5.63, "tensor": [[5.62, -0.33, 0], [0.33, 5.62, 0], [0, 0, 5.65]]}, {"site": "O1", "mean": -2.71, "tensor": [[-1.82, 0.03, 0], [-0.03, -1.82, 0], [0, 0, -4.49]]}, {"site": "O2", "mean": -2.73, "tensor": [[-3.14, 1.27, 0], [1.27, -3.14, 0], [0, 0, -1.92]]}], "infrared_active_frequencies_cm-1": [50, 102, 139, 152, 194, 216, 248, 318, 541, 560], "permittivity_that_each_adds": [27.2, 9.45, 1.9, 0.57, 5.7, 5.77, 3.1, 0.0, 1.1, 0.54], "other_optical_frequencies_cm-1": [96, 114, 226, 238, 305, 444, 535, 607, 797], "highest_polar_longitudinal_frequency_cm-1": 733}, "measured": ["Measured on SrHfO3 (Pnma): static permittivity 31 (ceramic, at 1 MHz).", "Measured on SrHfO3 (orthorhombic perovskite, Pnma): static permittivity 26.2 (300 K, parallel-plate capacitance)."], "ground_state": {"method": "r²SCAN", "program": "dft", "energy_above_hull_meV_per_atom": 13, "magnetic_order": "none"}, "notes_on_the_results": {"notes": ["Of the 55.4 that the ions add to the mean permittivity, 27.2 comes from the vibration at 50 cm⁻¹ (kinetic energy 76% Sr, 12% Hf and 12% O), 9.45 from that at 102 cm⁻¹ (69% Sr, 21% O and 10% Hf) and 5.77 from that at 216 cm⁻¹ (76% O and 23% Hf). The polar vibrations' mean frequency, weighted by what each adds and taken over inverse squares, is 67 cm⁻¹.", "The lowest optical vibration's kinetic energy is 76% Sr, 12% Hf and 12% O, and the highest one's 100% O.", "The structure's symmetry forbids piezoelectricity.", "The remaining notes are on the crystal's structure and ground state.", "The crystal lies 13 meV per atom above another structure of this formula, one from the Materials Project in space group Pnma."]}, "run_times": {"this_property": ["r²SCAN DFPT Γ-point phonons, permittivity and Born charges with their ground state (10 atoms, 72 k-points, further k-points of its own for the field's response): 11 s on 16 vCPUs (AMD EPYC)."]}}